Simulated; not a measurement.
{"formula": "Ca3CoScO6", "space_group": "R-3c", "property": "refractive index and optical absorption", "method": {"name": "r²SCAN+U by independent particles, moved to HSE06's gap, without excitons, local fields, phonons or spin–orbit coupling", "program": "dft", "known_error": "In our test on pyrite, in which so large a shift was set by d levels, this method put the edge of absorption over 1 eV too high."}, "notes": ["The onsets share the error of HSE06's gap. In our tests on eight compounds of Cr, Fe, Co or Ni without moments, HSE06's gap was always wider than the measured one, by 0.5 to 2.3 eV, about as much as it lay above plain r²SCAN's.", "The remaining notes are on the crystal's structure and ground state.", "In a compound of low-spin Fe, Co or Ni without moments, the gap in r²SCAN+U can be too wide as well as too narrow."], "caution": "Some of these results are doubtful; see the notes after them.", "structure": {"cell": {"a": 9.146, "c": 10.512}, "sites": [["Ca", "18e", 0.3682, 0, 0.25], ["Co", "6b", 0, 0, 0], ["Sc", "6a", 0, 0, 0.25], ["O", "36f", 0.0232, 0.178, 0.3881]], "relaxed_in": "r²SCAN+U (U = 2.3 eV on Co)", "starting_structure": "a calculated one from the Materials Project"}, "values": {"refractive_index_at_long_wavelengths": 2.01, "electronic_permittivity": 4.03, "refractive_index_at_589_nm": 2.05, "refractive_index_at_589_nm_by_polarisation": {"across c": 2.01, "along c": 2.13}, "birefringence_at_long_wavelengths": 0.113, "birefringence_at_589_nm": 0.125, "abbe_number": 32, "onset_of_direct_absorption_at_1_per_μm_eV": 4.81, "onset_above_band_gap_eV": 0.18, "onset_of_direct_absorption_at_10_per_μm_eV": 5.05, "direct_absorption_at_589_nm_per_μm": 0, "efficiency_of_an_ideal_solar_cell_0.5_μm_thick_by_direct_absorption_percent": 0.0}, "ground_state": {"method": "r²SCAN+U", "program": "dft", "energy_above_hull_meV_per_atom": 0, "magnetic_order": "none"}, "notes_on_the_results": {"notes": ["The shift to HSE06's gap, of 1.39 eV, is probably set by d or f levels. It would then be false for the other transitions, and this spectrum far from the real one.", "Every transition is moved up by 1.39 eV, which makes the least direct gap 4.64 eV, as in HSE06. That is also its band gap, to within 0.02 eV.", "The transition across r²SCAN+U's least direct gap, at Γ, is forbidden or nearly so: its Kane energy 2|p|²/m is under 0.01 eV. The first transition at that point whose mean Kane energy is 1 eV or more lies 0.72 eV higher.", "The polarisations' onsets lie close together: their spread, from where one reaches 1 per μm to where all do, is 0.05 eV.", "Up to 12 eV, the mean ε₂, smoothed, has peaks of 3.7 at 5.9 eV, 4.9 at 8.1 eV and 6.3 at 10.5 eV.", "If this gap lies between the filled and the empty d levels of Co, HSE06 may overstate it, since in pyrite it sets such levels over 1 eV farther apart than GW does (Zhang and Jiang, 2021, Front. Chem. 9, 747972). The onsets would then be too high, and the index too low."]}, "run_times": {"this_property": ["HSE06 single point with band energies (22 atoms, 3×3×3 k-mesh, bands at 2 k-points): 65 s on 16 vCPUs (Intel Xeon).", "r²SCAN+U single point with independent-particle optics, 2 runs (22 atoms, 175 k-points): 29 s (1 k-point for the optics, 83 empty bands) and 7.8 min (109 empty bands) on 4 vCPUs (AMD EPYC).", "Together these used 50 vCPU-minutes."]}}